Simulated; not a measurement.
{"formula": "Sr2ScBi2", "space_group": "Ibam", "property": "effective masses", "method": {"name": "r²SCAN+rVV10 without spin–orbit coupling or phonons, as the bare bands' conductivity masses, averaged over each edge's carriers at 300 K", "program": "The DFT code and BoltzTraP2 26.3.1", "known_error": "We have no test on magnets, whose masses depend strongly on the functional."}, "notes": ["A carrier's mass is the harmonic mean over directions.", "The distance to the next band is the least at one k-point, among the states within 0.1 eV of the edge.", "The moments are held in their order, which a real crystal may have lost at 300 K. Another order, even of nearly the same energy, can halve or double a heavy mass.", "Values are capped at 50 mₑ. A heavier mass is only rough, and the interpolation's noise can make it far too light.", "The remaining notes are on the crystal's structure and ground state.", "Without spin–orbit coupling, the gap in r²SCAN+rVV10 of a compound of Pb, Bi or Po can be far wider than the real one, as it is in PbTe and Bi₂Te₃.", "r²SCAN+rVV10 can choose the wrong magnetic order, or give one to a crystal that really has none."], "caution": "Some of these results are doubtful; see the notes after them.", "structure": {"cell": {"a": 7.643, "b": 13.95, "c": 6.801}, "sites": [["Sr", "8j", 0.1767, 0.3546, 0], ["Sc", "4a", 0, 0, 0.25], ["Bi", "8j", 0.2351, 0.1151, 0]], "relaxed_in": "r²SCAN+rVV10", "starting_structure": "a calculated one from the Alexandria database"}, "values": {"electron_mass_mₑ": 0.36, "electron_masses_by_direction_mₑ": {"along c": 0.18, "along b": 0.53, "along a": 1.1}, "electron_density_of_states_mass_mₑ": 0.43, "effective_density_of_conduction_states_at_300_K_per_cm3": 7.2e+18, "distance_to_the_next_conduction_band_of_its_spin_eV": 0.05, "hole_mass_mₑ": 2.7, "hole_masses_by_direction_mₑ": {"along a": 1.2, "along c": 3.7, "along b": "over 50"}, "hole_density_of_states_mass_mₑ": 4.8, "effective_density_of_valence_states_at_300_K_per_cm3": 2.7e+20, "distance_to_the_next_valence_band_of_its_spin_eV": 0.0}, "ground_state": {"method": "r²SCAN+rVV10", "program": "dft", "energy_above_hull_meV_per_atom": 62, "magnetic_order": "antiferromagnetic"}, "notes_on_the_results": {"notes": ["Holes: 1.19 mₑ along a, 3.74 along c and 520 along b, with a harmonic mean of 2.71. Their density-of-states mass, with all bands and valleys, is 4.83 mₑ. At the edge's own wavevector, the next band of its spin lies 0.14 eV lower. Among the states within 0.1 eV of the edge, that vertical distance falls to zero.", "The gap of these bands, 0.25 eV, is well under HSE06's, 0.52, so a light band's mass is probably too light.", "The magnetic cell is twice as large as the crystal's primitive cell. That folds the bands, so the next band can be the same one, brought from another wavevector."]}, "run_times": {"this_property": ["r²SCAN+rVV10 single point with band energies, 7 runs (20 atoms, 60 k-points, spin-polarised): from 15 s (bands at 1 k-point) to 2.0 min (bands at 320 k-points) on 16 vCPUs (AMD EPYC), summing to 8.4 min.", "BoltzTraP2, band interpolation and Boltzmann transport (20 atoms, 14 bands, 507 irreducible k-points): 12 s on 4 vCPUs (AMD EPYC).", "Together these used 2.3 vCPU-hours."]}}